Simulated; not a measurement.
{"formula": "RhAu3Sn6", "space_group": "P2_1/c", "property": "relaxed structure and formation energy", "method": {"name": "r²SCAN", "program": "dft", "known_error": "On alloys and other crystals with few anions or none in our tests, it missed measured formation enthalpies by 0.05 eV per atom and volumes by 1.5% on average. Its competing phases and elements may have used any of our builds. Put on one zero, their energies agreed within 0.13 meV per atom in nine of ten, but about one magnetic run in fifty ended in another state."}, "notes": ["A learned potential took the relaxation's first steps, and DFT finished it. No distortion of lower symmetry was looked for, except any that an order of spins or orbitals brings, so the crystal may be unstable against one.", "The values with spin–orbit coupling rest on a further run, with no atom moved. All the others leave it out.", "The hull is built from a list of measured and predicted phases of these elements, in the same method. Most of those were relaxed by a learned potential and then loosely by DFT, which in a few left the potential's cell as it was.", "In our tests the cohesive energies of 22 transition metals missed by 0.4 eV per atom on average, and a compound carries its elements' errors in proportion.", "The states at the Fermi level are averaged over about 0.1 eV.", "A label such as Au1 counts that element's sites, in the structure's order.", "The formation energy is relative to fcc Rh, fcc Au and grey Sn.", "Our list of phases has no other structure of this formula, so none was compared.", "r²SCAN puts grey tin, the reference for Sn, about 0.1 eV per atom too far below white tin, the metal (against the real difference in Mehl et al., arXiv:2010.07168). So a metal's formation energy can be about 0.1 eV too high for each Sn atom, as our fit to measured intermetallics also finds, with a wide scatter. That changes its energy above the hull only where elemental Sn is a competing phase."], "values": {"formation_energy_eV_per_atom": -0.15, "energy_above_hull_meV_per_atom": 56, "cohesive_energy_eV_per_atom": 3.68, "band_gap_eV": 0.0, "states_at_fermi_level_per_eV_per_atom": 0.38, "unenhanced_sommerfeld_coefficient_mJ_per_K2_per_mol_of_atoms": 0.9, "density_g_per_cm3": 10.22, "volume_Å3_per_atom": 22.85, "magnetic_order": "none", "formation_energy_with_spin_orbit_eV_per_atom": -0.154, "band_gap_with_spin_orbit_eV": 0.0, "states_at_fermi_level_with_spin_orbit_per_eV_per_atom": 0.39, "dimensions_of_bonding": 3, "is_polar": false, "nearest_neighbours_Å": {"Rh–Sn": 2.65, "Au–Sn": 2.75}, "neighbours": {"Rh": "6 Sn (4 at 2.65 and 2 at 2.70 Å) and 2 Au at 2.96 Å", "Au1": "6 Sn (2 at 2.75, 2 at 2.77 and 2 at 2.88 Å) [octahedron, angles 75 to 105°]", "Au2": "7 Sn at 2.75 to 3.10 Å and 1 Rh at 2.96 Å", "Sn1": "1 Rh at 2.65 Å, 4 Au at 2.75 to 3.10 Å and 3 Sn (1 at 3.18, 1 at 3.31 and 1 at 3.39 Å)", "Sn2": "1 Rh at 2.70 Å, 3 Au (1 at 2.88, 1 at 2.91 and 1 at 2.95 Å) and 5 Sn at 3.18 to 3.45 Å", "Sn3": "1 Rh at 2.65 Å, 3 Au (1 at 2.75, 1 at 2.77 and 1 at 2.81 Å) and 3 Sn (1 at 3.39 and 2 at 3.45 Å)"}, "shortest_distances_of_other_pairs_Å": {"Au–Au": 3.57}, "lowest_mixture_of_other_formulas": [{"formula": "Au2Sn3", "space_group": "Pnma", "share_of_atoms": 0.5, "formation_energy_eV_per_atom": -0.115, "structure_is_from": "our own calculations"}, {"formula": "RhSn2", "space_group": "Fm-3m", "share_of_atoms": 0.3, "formation_energy_eV_per_atom": -0.407, "structure_is_by_analogy": true}, {"formula": "AuSn", "space_group": "P6_3/mmc", "share_of_atoms": 0.2, "formation_energy_eV_per_atom": -0.13, "structure_is_from": "the Materials Project"}], "energy_above_that_mixture_meV_per_atom": 56}, "structure": {"cell": {"a": 7.047, "b": 6.653, "c": 11.754, "beta": 123.97}, "sites": [["Rh", "2a", 0, 0, 0], ["Au", "2d", 0.5, 0, 0.5], ["Au", "4e", 0.189, 0.1776, 0.7091], ["Sn", "4e", 0.0828, 0.1633, 0.415], ["Sn", "4e", 0.2577, 0.6229, 0.4086], ["Sn", "4e", 0.3973, 0.5518, 0.7376]], "relaxed_in": "r²SCAN", "before_relaxation": {"source": "a calculated one from the Alexandria database", "space_group": "P2_1/c", "cell": {"a": 7.145, "b": 6.715, "c": 11.858, "beta": 124.35}, "sites": [["Rh", "2a", 0, 0, 0], ["Au", "2d", 0.5, 0, 0.5], ["Au", "4e", 0.1907, 0.18, 0.7127], ["Sn", "4e", 0.0831, 0.1614, 0.4172], ["Sn", "4e", 0.2577, 0.6242, 0.4095], ["Sn", "4e", 0.3979, 0.5565, 0.7372]]}}, "notes_on_the_results": {"notes": ["No lower state came from starting with parallel spins."]}, "run_times": {"relaxation_and_ground_state": ["The learned potential PET-MAD, first guess at the structure, which DFT may not use (20 atoms): 16 s on 4 vCPUs (AMD EPYC).", "r²SCAN single point (20 atoms, 24 k-points, spin-polarised): 59 s on 4 vCPUs (Intel Xeon).", "r²SCAN single point, 4 runs (20 atoms): from 16 s (72 k-points, light settings) to 38 s (200 k-points) on 16 vCPUs (Intel Xeon), summing to 91 s.", "r²SCAN relaxation, 2 runs (20 atoms): 21 s (90 k-points, 6 steps) and 80 s (200 k-points, 5 steps) on 16 vCPUs.", "r²SCAN single point with band energies (20 atoms, 96 k-points, bands at 180 k-points): 1.9 min on 16 vCPUs (Intel Xeon).", "r²SCAN single point with density of states (20 atoms, 48 k-points, 384-point k-mesh for the density of states): 39 s on 16 vCPUs (Intel Xeon).", "r²SCAN+SOC single point with density of states (20 atoms, 48 k-points, 384-point k-mesh for the density of states): 99 s on 16 vCPUs (Intel Xeon).", "Together these used 2.1 vCPU-hours."]}}